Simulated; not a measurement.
{"formula": "La12Ni5Al", "space_group": "Immm", "property": "orbital make-up of the electronic states", "method": {"name": "r²SCAN, with Löwdin's projections of the states", "program": "our DFT code", "known_error": "In our tests on 61 crystals, our DFT code and VASP agreed within 0.05 eV on a centre and 1 point on a share nine times in ten, but another choice of orbitals often changes a share by 10 to 60% of itself, and typically moves a centre by 0.1 eV, or by 0.3 for an early metal's d and 0.7 for a metal's p."}, "notes": ["Our DFT code projects the states on free atoms' orbitals, made orthogonal by Löwdin's method, and our own script averages over energy, so counts and shares are approximate.", "A shell's centre is the mean energy of the middle 80% of its filled states, over all its element's atoms, and its marks are the means around their 10% and 90% points. Its count includes its share of the bonds, so a formally empty shell has one too.", "Energies are from the Fermi level, and states are counted down to −12 eV, or −17 for La 5d and Al 3p. A shell may have gaps between its marks, so its centre is a mean and needn't be a level. Weight in a distant band can pull a mark far out, and the centre too.", "Densities of states are of both spins, and are converged to about 5%, except beside narrow peaks and in dips. Those at the Fermi level are averaged over about 0.1 eV, so beside a steep edge they take in its tail.", "The rest of the states lies in shells that aren't named, such as most elements' outer s, or in no orbital, as between the atoms. Most metals' empty p shells aren't projected on, so their neighbours' counts and shares take in part of that weight.", "The d shell of La is wide enough to take in part of the neighbours' states, so its weight in the filled states and at the Fermi level can be too high.", "The f shell of La is empty in the free atom, so its count is mixed in from other states, and its weight in the filled states and at the Fermi level depends much on the projection."], "values": {"filled_shells": {"La 5d": {"electrons_per_atom": 2.3, "centre_eV": -1.51, "lower_mark_eV": -3.1, "upper_mark_eV": -0.3}, "La 4f": {"electrons_per_atom": 0.2, "centre_eV": -1.37, "lower_mark_eV": -2.7, "upper_mark_eV": -0.2}, "Ni 3d": {"electrons_per_atom": 8.8, "centre_eV": -2.16, "lower_mark_eV": -2.7, "upper_mark_eV": -1.4}, "Al 3p": {"electrons_per_atom": 2.2, "centre_eV": -1.19, "lower_mark_eV": -2.3, "upper_mark_eV": -0.4}}, "states_at_the_fermi_level_per_eV_per_atom": 0.88, "mean_states_per_eV_per_atom_in_ranges_from_the_fermi_level": {"−1.5 to 0 eV": 0.95, "−0.3 to 0 eV": 0.77, "0 to 0.3 eV": 0.97, "0 to 1.5 eV": 1.36}, "shares_at_the_fermi_level_percent": {"La 5d": 68, "Ni 3d": 8, "La 4f": 7, "Al 3p": 3, "the rest": 15}, "states_at_the_fermi_level_per_eV_per_atom_of_its_element": {"La 5d": 0.9, "La 4f": 0.096, "Ni 3d": 0.24, "Al 3p": 0.46}}, "structure": {"cell": {"a": 9.736, "b": 10.064, "c": 10.516}, "sites": [["La", "8l", 0, 0.1851, 0.1987], ["La", "8m", 0.3098, 0, 0.3286], ["La", "8n", 0.3092, 0.1784, 0], ["Ni", "2a", 0, 0, 0], ["Ni", "4g", 0, 0.3661, 0], ["Ni", "4j", 0.5, 0, 0.1281], ["Al", "2c", 0.5, 0.5, 0]], "relaxed_in": "r²SCAN", "starting_structure": "a calculated one from the Alexandria database"}, "ground_state": {"method": "r²SCAN", "program": "our DFT code", "energy_above_hull_meV_per_atom": 8, "magnetic_order": "none"}, "notes_on_the_results": {"notes": ["Within 1.5 eV of the Fermi level the density of states, per eV and atom and averaged over about 0.1 eV, is highest (1.91) at the upper end of that range. Within 1.5 eV of the Fermi level it is lowest (0.70) at −0.25 eV."]}, "run_times": {"this_property": ["Our DFT code, r²SCAN single point with density of states (18 atoms, 5×5×5 k-mesh, 10×10×10 k-mesh for the density of states): 4.0 min on 16 vCPUs (Intel Xeon)."]}}